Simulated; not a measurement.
{"formula": "BaAgBr3", "space_group": "C2/m", "property": "electric field gradients and quadrupole couplings", "method": {"name": "r²SCAN+rVV10", "program": "dft", "known_error": "In our tests on 74 crystals, 83 quadrupole couplings of various elements lay typically 10% from the measured ones, and within 25% four times in five, though small ones can be far off."}, "notes": ["The gradients are for atoms at rest. Vzz is the tensor's principal value of largest size. A coupling is the size of eQVzz/h, for the isotope's tabulated quadrupole moment Q (Stone, IAEA, INDC(NDS)-0833, 2021). A site's number counts its element's sites in the structure's order.", "The remaining notes are on the crystal's structure and ground state.", "r²SCAN+rVV10 puts Cu's and Ag's filled d levels too high, so such a compound's gap is typically 1 to 2 eV too narrow, and can close."], "caution": "Some of these results are doubtful; see the notes after them.", "values": {"sites": {"Ag": {"Vzz_1e21_V_per_m2": -5.25, "asymmetry": 0.95}, "Ba": {"Vzz_1e21_V_per_m2": -5.82, "asymmetry": 0.58, "isotope": "137Ba", "quadrupole_coupling_size_MHz": 33.2, "highest_NQR_line_MHz": 17.5}, "Br1": {"Vzz_1e21_V_per_m2": -7.72, "asymmetry": 0.44, "Vzz_axis": "at 89° to its shortest bond (to Ag)", "isotope": "79Br", "quadrupole_coupling_size_MHz": 57.7, "highest_NQR_line_MHz": 29.7}, "Br2": {"Vzz_1e21_V_per_m2": 13.6, "asymmetry": 0.04, "Vzz_axis": "towards a neighbouring Ag", "isotope": "79Br", "quadrupole_coupling_size_MHz": 102, "highest_NQR_line_MHz": 50.9}}}, "structure": {"cell": {"a": 14.095, "b": 9.887, "c": 4.719, "beta": 88.83}, "sites": [["Ag", "4g", 0, 0.2018, 0], ["Ba", "4i", 0.2601, 0, 0.2315], ["Br", "4i", 0.1047, 0, 0.7381], ["Br", "8j", 0.1444, 0.3076, 0.2699]], "relaxed_in": "r²SCAN+rVV10", "starting_structure": "a calculated one from the Alexandria database"}, "ground_state": {"method": "r²SCAN+rVV10", "program": "dft", "energy_above_hull_meV_per_atom": 59, "magnetic_order": "none"}, "notes_on_the_results": {"notes": ["By Löwdin's projections, Br1's p orbital along the axis of Vzz holds 1.85 electrons, and the two across it 1.82 each on average; Br2's p orbital along the axis of Vzz holds 1.77 electrons, and the two across it 1.86 each on average. These counts move charge from anions to cations, so they compare only between sites with like neighbours, and to about 0.03 electron. In our tests an imbalance of under 0.2 electron followed the gradient poorly.", "Where the asymmetry is near 1, Vzz's sign and axis say little."]}, "run_times": {"this_property": ["r²SCAN+rVV10 single point with electric field gradients (10 atoms, 120 k-points): 13 s on 16 vCPUs (Intel Xeon).", "r²SCAN+rVV10 single point (10 atoms, 120 k-points): 15 s on 16 vCPUs (Intel Xeon).", "Together these used 7.5 vCPU-minutes."]}}